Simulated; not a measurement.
{"formula": "BaAg2TiS4", "space_group": "I222", "property": "refractive index and optical absorption", "method": {"name": "r²SCAN by independent particles, moved to HSE06's gap, without excitons, local fields, phonons or spin–orbit coupling", "program": "dft", "known_error": "In our tests on 54 crystals with direct gaps over 1.2 eV, it missed the refractive index measured below the gap by 3% on average, while Abbe numbers were about a quarter too high, and absorption near the edge was often only half the measured."}, "notes": ["The onsets share the error of HSE06's gap. In our tests on nine compounds of Cu with an early transition metal, HSE06 was usually too wide, by 0.3 eV on average, and in two such oxides of Ag it was within 0.25.", "Coordinates of k are in the reciprocal axes of the conventional cell.", "The remaining notes are on the crystal's structure and ground state.", "r²SCAN puts Cu's and Ag's filled d levels too high, so such a compound's gap is typically 0.6 to 1.1 eV too narrow, and can close."], "caution": "Some of these results are doubtful; see the notes after them.", "structure": {"cell": {"a": 6.551, "b": 7.21, "c": 8.194}, "sites": [["Ag", "4i", 0, 0, 0.3199], ["Ba", "2b", 0.5, 0, 0], ["Ti", "2d", 0, 0.5, 0], ["S", "8k", 0.1892, 0.3102, 0.837]], "relaxed_in": "r²SCAN", "starting_structure": "a calculated one from the Alexandria database"}, "values": {"refractive_index_at_long_wavelengths": 2.61, "electronic_permittivity": 6.8, "refractive_index_at_589_nm": 2.83, "refractive_index_at_589_nm_by_polarisation": {"along a": 2.87, "along b": 3.0, "along c": 2.63}, "birefringence_at_long_wavelengths": 0.03, "birefringence_at_589_nm": 0.369, "abbe_number": null, "onset_of_direct_absorption_at_1_per_μm_eV": 1.28, "onset_above_band_gap_eV": 0.02, "onset_of_direct_absorption_at_10_per_μm_eV": 2.44, "direct_absorption_at_589_nm_per_μm": 4.6, "efficiency_of_an_ideal_solar_cell_0.5_μm_thick_by_direct_absorption_percent": 31.3}, "ground_state": {"method": "r²SCAN", "program": "dft", "energy_above_hull_meV_per_atom": 2, "magnetic_order": "none"}, "notes_on_the_results": {"notes": ["Every transition is moved up by 0.67 eV, which makes the least direct gap 1.26 eV, as in HSE06. That is also its band gap.", "The transition across r²SCAN's least direct gap, at the zone-boundary point k = (0, 0, 1), is weak: its Kane energy 2|p|²/m is 0.65 eV, as a mean over polarisations (0.00 along a, 0.00 along b and 1.9 along c). The first transition at that point whose mean Kane energy is 1 eV or more lies 2.78 eV higher.", "Some polarisation reaches 1 per μm at 1.26 eV, and at 1.78 eV all of them do, a spread of 0.52 eV. By axis, it is first reached at 1.78 eV along a, 1.61 eV along b and 1.26 eV along c.", "Up to 8 eV, the mean ε₂, smoothed, has a peak of 9.1 at 4.9 eV.", "Light of 589 nm lies above the direct gap, so the index there is the real part of a complex one, which we haven't tested and which can change fast with the wavelength. The mean index rises by 0.0776 from 656 to 486 nm, for an Abbe number of 23.6, which doesn't count, since the crystal absorbs at or near those wavelengths.", "Sunlight (AM1.5G) offers 37.0 mA/cm² above the band gap of 1.26 eV, of which a film 500 nm thick on a mirror, with no reflection at its front, absorbs 35.2. With only the radiative loss of a perfect absorber with that gap, a film's efficiency would be 31.3%. That is as uncertain as the absorption near the edge.", "The shift exceeds the gap that it corrects, so the strength of the absorption near the edge is uncertain."]}, "run_times": {"this_property": ["HSE06 single point with band energies (8 atoms, 96 k-points, bands at 3 k-points): 39 s on 16 vCPUs (AMD EPYC).", "r²SCAN single point with independent-particle optics, 2 runs (8 atoms, 192 k-points): 22 s (1 k-point for the optics, 23 empty bands) and 7.3 min (47 empty bands) on 4 vCPUs (AMD EPYC).", "Together these used 41 vCPU-minutes."]}}